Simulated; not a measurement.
{"formula": "Y6SnS5", "space_group": "C2/m", "property": "optical response and colour of a metal", "method": {"name": "r²SCAN", "program": "dft", "known_error": "In our tests on 21 metals, its reflectance near 633 nm missed the measured one by 4 percentage points in the median, but by 19 to 28 in copper, TiN and AuAl₂, and in an earlier test by 38 in VN."}, "notes": ["The spectrum is that of independent particles, without local fields or spin–orbit coupling. The free electrons' damping isn't calculated, but taken as 0.1 eV. The transitions between bands are smeared by 0.1 eV, and their lifetimes, which would smooth peaks and dips, are left out.", "A reflectance is a flat surface's at normal incidence, and the colour is that of its mirror reflection in daylight. They and ε are means over polarisations. The film is free-standing and has that mean ε, and the sunlight is AM1.5G. The sphere is far smaller than the wavelength, and a value for a range is a mean over photon energy. The dip is the lowest clear local minimum from 390 to 750 nm, and its place is only rough.", "The lowest plasmon is taken as the first energy at which ε₁ rises through zero with an ε₂ under 2, or under 5 if that zero is sharp. The strongest peak of energy loss can lie far higher. Over 8 eV ε₁ often grazes zero, so the plasmon can be many eV wide, and another zero could have counted. Its energy hasn't been tested against measurement."], "values": {"unscreened_plasma_energy_of_free_electrons_eV": 3.94, "least_unscreened_plasma_energy_over_polarisations_eV": 3.73, "polarisation_of_plasmon_and_onset": "in the direction in which the crystal conducts best", "lowest_plasmon_eV": 17.3, "interband_onset_eV": null, "reflectance_percent": {"450 nm": 32, "550 nm": 30, "633 nm": 27, "650 nm": 27}, "permittivity_at_633_nm": {"ε1": 1.7, "ε2": 5.5}, "dip_in_reflectance": {"wavelength_nm": 660, "reflectance_percent": 26}, "interband_ε2": {"0.5 eV": 62, "0.75 eV": 22, "1 eV": 8.8, "1.25 eV": 4.7, "1.5 eV": 3.4, "2 eV": 5.6, "3 eV": 6.5, "5 eV": 4.5}, "colour_CIELAB": {"L*": 62, "a*": -2, "b*": -3, "C*": 3}, "sunlight_absorbed_by_an_opaque_piece_percent": 47, "daylight_through_a_10_nm_film_percent": 53, "width_of_hyperbolic_range_eV": 0.0, "absorption_of_a_small_sphere_in_water_um2_per_um3": {"400 to 700 nm": 24, "700 to 1350 nm": 18}, "mean_interband_ε2_from_800_to_2500_nm": 15}, "structure": {"cell": {"a": 6.935, "b": 12.001, "c": 6.934, "beta": 109.5}, "sites": [["Y", "4i", 0.2589, 0, 0.7418], ["Y", "8j", 0.2408, 0.328, 0.7408], ["Sn", "2a", 0, 0, 0], ["S", "2d", 0, 0.5, 0.5], ["S", "4g", 0, 0.3327, 0], ["S", "4h", 0, 0.1632, 0.5]], "relaxed_in": "r²SCAN", "starting_structure": "a calculated one from the Alexandria database"}, "ground_state": {"method": "r²SCAN", "program": "dft", "energy_above_hull_meV_per_atom": 41, "magnetic_order": "none"}, "notes_on_the_results": {"notes": ["The free electrons' plasma energy is 3.94 eV (4.2 at 46° from c, 3.8 along b and 3.7 at 27° from a). The plasmon is given for light polarised in the direction in which the crystal conducts best. That polarisation's ε₁ first rises through zero at 1.80 eV, but with an ε₂ of 4.8 that is too damped to count as a plasmon. With such a loss a zero counts only if its width is under a fifth of its energy, and this one's width is 0.85 eV. The lowest zero that is sharp, or has little loss, is the plasmon at 17.30 eV.", "Up to 8 eV, the mean ε₂ of the transitions between bands has a local peak of 7.0 at 2.6 eV. For light polarised in the direction in which the crystal conducts best, the ε₂ of the transitions between bands is already over 1 at 0.3 eV, the lowest energy that is looked at, so no onset is given. A clear window, in which it stays under 1 just above the plasmon, is looked for only where the plasmon lies under 5 eV.", "At 633 nm, depending on the polarisation, the reflectance runs from 26 to 29%, a contrast of 3 points.", "Between 0.5 and 5 eV, a small sphere of it in water absorbs with its most prominent peak at 1.59 eV, where its cross-section for each volume is 46 μm² per μm³ and ε is −3.0 + 3.2i for the polarisation that absorbs most. The sphere's plasmon needs ε₁ near −3.5 and a small ε₂.", "From 1.75 eV to 1.81 eV, ε₁ is negative for one polarisation and positive for another. But to count as hyperbolic it has to be larger in size than ε₂ in both, and no such range is 0.05 eV wide. Within that stretch it comes nearest at 1.78 eV, where ε is −0.40 + 4.7i perpendicular to the ab plane and 0.40 + 4.4i along a."]}, "run_times": {"this_property": ["r²SCAN single point with independent-particle optics (12 atoms, 240 k-points, 163 bands, k·p interpolation between the k-points): 53 s on 16 vCPUs (AMD EPYC)."]}}